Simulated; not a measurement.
{"formula": "Mg4RhIrSi2", "space_group": "P-6m2", "property": "electric field gradients and quadrupole couplings", "method": {"name": "r²SCAN", "program": "dft", "known_error": "These runs use's own PAW data, which differ from the ground state's."}, "notes": ["The gradients are for atoms at rest. Vzz is the tensor's principal value of largest size. A coupling is the size of eQVzz/h, for the isotope's tabulated quadrupole moment Q (Stone, IAEA, INDC(NDS)-0833, 2021). A site's number counts its element's sites in the structure's order.", "Spin–orbit coupling is left out, which can move the gradients at and beside Ir. In our tests it moved some heavy elements' by next to nothing, and Bi's in Bi₂Se₃ by over half."], "caution": "Some of these results are doubtful; see the notes after them.", "structure": {"cell": {"a": 4.169, "c": 8.843}, "sites": [["Mg", "2g", 0, 0, 0.3352], ["Mg", "2h", "1/3", "2/3", 0.1657], ["Rh", "1a", 0, 0, 0], ["Ir", "1d", "1/3", "2/3", 0.5], ["Si", "1e", "2/3", "1/3", 0], ["Si", "1f", "2/3", "1/3", 0.5]], "relaxed_in": "r²SCAN", "starting_structure": "a calculated one from the Open Quantum Materials Database"}, "values": {"sites": {"Mg1": {"Vzz_1e21_V_per_m2": -0.07, "asymmetry": 0.0, "isotope": "25Mg", "quadrupole_coupling_size_MHz": 0.337, "highest_NQR_line_MHz": 0.101}, "Mg2": {"Vzz_1e21_V_per_m2": -0.28, "asymmetry": 0.0, "isotope": "25Mg", "quadrupole_coupling_size_MHz": 1.34, "highest_NQR_line_MHz": 0.402}, "Rh": {"Vzz_1e21_V_per_m2": -1.44, "asymmetry": 0.0}, "Ir": {"Vzz_1e21_V_per_m2": -2.27, "asymmetry": 0.0, "Vzz_axis": "along c", "isotope": "191Ir", "quadrupole_coupling_size_MHz": 44.8, "highest_NQR_line_MHz": 22.4}, "Si1": {"Vzz_1e21_V_per_m2": 6.93, "asymmetry": 0.0}, "Si2": {"Vzz_1e21_V_per_m2": 7.59, "asymmetry": 0.0}}}, "ground_state": {"method": "r²SCAN", "program": "dft", "energy_above_hull_meV_per_atom": 1, "magnetic_order": "none"}, "notes_on_the_results": {"notes": ["At Ir, a coarser mesh of k-points changes the gradient by 11%.", "By Löwdin's projections in the DFT code, Ir's d orbitals hold 8.46 electrons, and dxy + dx²−y² − (dxz + dyz)/2 − dz² is −0.12, with z along the axis of Vzz. These counts move charge from anions to cations, so they compare only between sites with like neighbours, and to about 0.03 electron. A positive imbalance makes Vzz more positive, but uneven p orbitals, which aren't counted, often outweigh it.", "The gradient at Ir is less sure than the known error says.", "At Mg1, Mg2, Rh, Si1 and Si2, a coarser mesh of k-points may change the gradient by up to a quarter, or by 0.04 × 10²¹ V/m² where it is small."]}, "run_times": {"this_property": ["r²SCAN single point with electric field gradients (8 atoms, 4,000 k-points): 1.9 min on 4 vCPUs (Intel Xeon).", "r²SCAN single point with electric field gradients on a coarser k-mesh as a check (8 atoms, 1,800 k-points): 32 s on 4 vCPUs (Intel Xeon).", "r²SCAN single point (8 atoms, 864 k-points): 23 s on 4 vCPUs (AMD EPYC).", "Together these used 11 vCPU-minutes."]}}